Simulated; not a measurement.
{"property": "core-level binding energies and their shifts (XPS)", "surface": "hydroxylated monoclinic HfO₂(-111), with 2.3 terminal OH and 2.3 bridging OH per nm²", "species": "What this step leaves on the surface.", "step": "Hydrogen abstraction by a radical, on hydroxylated monoclinic HfO₂(-111), with 2.3 terminal OH and 2.3 bridging OH per nm²: first Hf(NMe₂)₄ binds at O–H and loses NMe₂ as HNMe₂; and in this step the radical O takes a hydrogen from the grafted group's NMe₂", "equation": "O–Hf(NMe₂)₃* + O → O–Hf(NMe₂)₂(NMeCH₂)* + OH", "notation": "A star marks what is bound to the surface. The atoms before a grafted atom count the surface's hydrogens that its ligands have taken, and it may be bonded to more. NMe₂ is dimethylamido.", "molecules": ["Hf(NMe₂)₄, tetrakis(dimethylamido)hafnium (TDMAH)", "O, oxygen atom"], "structure_from": "r²SCAN+rVV10 in our DFT code relaxed it, after a search with a learned potential. In that functional the step's energy is -0.89 eV, where a negative one is downhill. That doesn't show that the step occurs, and the product may have lower forms.", "series": ["Core levels after a step on several surfaces: first Hf(NMe₂)₄ binds at X–H and loses NMe₂ as HNMe₂; and in this step the radical O takes a hydrogen from the grafted group's NMe₂, changing the surface", "Core levels after a step on hydroxylated monoclinic HfO₂(-111), with 2.3 terminal OH and 2.3 bridging OH per nm²: first HfL₄ binds at O–H and loses L as HL; and in this step the radical O takes a hydrogen from the grafted group's L, changing the ligand L", "Core levels after a step on hydroxylated monoclinic HfO₂(-111), with 2.3 terminal OH and 2.3 bridging OH per nm²: first a precursor of Hf binds at O–H and loses NMe₂ as HNMe₂; and in this step the radical O takes a hydrogen from the grafted group's NMe₂, changing the rest of the precursor"], "slab": "The slab was cut from the bulk crystal, with 3 trilayers, of which the lowest is held. Water was split on it, at places that were sought with the learned potential PET-MAD and ranked in r²SCAN+rVV10. Its back has the same ending, which is held too. Here its cell has 78 O, 37 Hf, 28 H, 6 C and 3 N in all, on 1.31 nm², which makes 0.76 of the added species per nm². A terminal OH can lean over to bridge two Hf at almost no change of energy, so an adsorbate can move it. On the like face of ZrO₂ every OH is bridging.", "definition": "A binding energy is the energy that takes one electron out of that atom's core shell, with the other electrons relaxed and the nuclei held, as in the main line of an X-ray photoelectron spectrum (XPS). It counts from the clean face's vacuum level, with the substrate's own lines held where they are on the clean face, as spectra are aligned in practice. A measured spectrum counts from the sample's Fermi level, and so lies several eV lower, so it's the distances between the lines here, the substrate's included, that compare with one. A shift is this line less the other, so that a positive one is a higher binding energy. Its initial-state part is the change in the depth of the shell's Kohn–Sham level without a hole, and its final-state part is the rest, which is negative where the hole is better screened. Satellites, multiplets and vibrations are left out.", "method": "Plane-wave PAW DFT in VASP 6.6.1, in r²SCAN, HSE06 and PBEsol, all on that one structure, with a cutoff of 450 eV, real-space projectors, Gaussian smearing of 0.05 eV, the Γ point, and the Coulomb kernel cut off across the vacuum. The PAW files are O, Hf_sv_GW, H, C and N_GW. Each energy is the difference of two self-consistent total energies, with and without the hole (ΔSCF). The hole is spherical and has no spin, and the rest of the core is frozen. The runs are spin-polarised, with the total moment held at 1 μB. The electron leaves the slab. Our own classical correction turns the thin slab, with a hole in every cell, into a thick solid with one hole. It treats the hole as a charge in a layered dielectric (after Komsa and Pasquarello, Phys. Rev. Lett. 110, 095505, 2013), whose permittivity is the slab's own answer to a field in r²SCAN. With a hole the bands' fillings are held, with few or no empty bands, so VASP's warnings of too few bands and of their order are expected. The energy is minimised until a step gains under 3 meV, or for at most 21 steps (twice, if those still gain over 30), in PBEsol from the ground state's orbitals, and then in each other functional from the last one's. That aims at the state which grows out of the ground state, though where the hole pulls an empty level down, electrons can drift into it. Charges are Bader's, from critic2, and count the hole's own. They're only a rough guide to a shift, since a hole makes its atom's basin swell, and the border between two atoms of one element moves easily. So a species' gain of Bader electrons overstates what the hole draws from the slab, most of all where its atom is bonded to the surface. A bond here is a distance within about 0.4 Å of the sum of two covalent radii.", "scale": "The calculation gives only differences, so each functional is made to match one measured line of each element, which no shift depends on: Hf 4f7/2 at 14.2 eV from the Fermi level in hafnium (as given by the X-Ray Data Booklet), with HSE06 made to match r²SCAN on HfCl4 gas instead; N 1s at 405.52 eV in NH3 gas (as given by Jana and Herbert, 2023); C 1s at 290.84 eV in CH4 gas (as given by Wang and Chong, 2025); O 1s at 539.9 eV in H2O gas (as given by Ozaki et al., 2016). ", "known_errors": "Our lab check was on OH, water and small molecules on oxides, half of them on TiO₂. r²SCAN missed 14 measured shifts between two lines of one element in one sample by 0.30 eV on average, or 11% of their mean size (HSE06 by 0.31 eV and PBEsol by 0.29 eV), and by 1.1 at most, and had the right sign in 14 of the 14 of 0.2 eV or more. It missed 4 distances between lines of unlike elements by 0.34 eV on average, or 0.16% (HSE06 by 0.26 eV and PBEsol by 0.53 eV), and by 0.5 at most. That met our own marks. It had no case like this one, with such a species on this sort of substrate, so these values' errors may be larger. A transition metal's own line in a compound is less sure: r²SCAN missed 6 measured shifts of Ti, Cr, Fe and Co between gases by 0.45 eV on average, or 18% (HSE06 by 0.30 eV). The scale of Hf is set in a metallic crystal, and carries over to other materials less well. On such scales r²SCAN's binding energies of gases were off from measurements by -0.1 to +0.1 eV for Sn, -1.2 to -0.3 eV for Ti, -1.1 to -0.3 eV for Cr, +0.3 to +0.4 eV for Fe and +0.2 to +0.9 eV for Co (at most 0.3%), and no other element was tested. A distance between such a line and another element's has that error too, and shifts between like compounds should be surer. On the molecules by which we chose the PAW files, r²SCAN's shifts differed on average from those of all-electron PySCF, whose whole core relaxes, by 0.04 eV for Hf (2%; 3 molecules; 0.25 eV in the final-state part alone), 0.04 eV for N (1%; 8 molecules; 0.02 eV in the final-state part alone), 0.05 eV for C (1%; 10 molecules; 0.03 eV in the final-state part alone) and 0.03 eV for O (2%; 8 molecules; 0.05 eV in the final-state part alone). In tests on a few insulators and semiconductors, a line moved by 0.03 eV on average and 0.16 at most with the holes twice as far apart, at the same coverage (21 holes, in PBEsol); by 0.03 eV on average and 0.10 at most with a thicker slab (9 holes, in PBEsol); by 0.01 eV on average and 0.08 at most with a finer k-mesh (15 holes, in PBEsol); by 0.03 eV on average and 0.13 at most with a cutoff of 600 eV and exact projectors (9 holes, in r²SCAN). Between our thin slabs of one compound, the distance of the substrate's own lines from each other varies by up to about 0.4 eV (0.7 in SrTiO₃). No shift of a surface species from a free molecule was checked against measurements, and such a one also has the error of the face's vacuum level. The lines are for this coverage, and include the field of the species in the other cells. In three PBEsol tests outside metals, a quarter of the coverage moved a line by 0.14 to 0.37 eV, or 14 to 27% of the species' change to the vacuum level. A line also depends on its structure: bonds 0.02 Å shorter moved one molecule's Hf 4f by 0.22 eV.", "substrate": {"about": "Its own lines are of a hole on one atom near the clean slab's middle, which is only 5 Å under its outermost atoms, moved by their initial-state shifts to the mean of that element's atoms there.", "binding_energy_eV": {"Hf 4f7/2": {"r²SCAN": 21.33, "HSE06": 21.31, "PBEsol": 20.97}, "O 1s": {"r²SCAN": 535.2, "HSE06": 535.2, "PBEsol": 535.35}}, "standard_deviation_of_those_atoms'_levels_in_r²SCAN_eV": {"Hf": 0.05, "O": 0.21}, "electronic_permittivity_in_the_slab's_middle_in_r²SCAN": 4.5, "change_of_the_vacuum_level_from_the_clean_face's_in_r²SCAN_eV": -0.59}, "lines": [{"line": "Hf 4f7/2", "atom": "Hf1", "which_is": "Hf in C6H17HfN3, bonded to 3 N and C, and to 2 O of the surface", "atoms_like_it_with_itself": 1, "bond_lengths_ang": {"N": [2.06, 2.18, 2.25], "C": [2.5], "surface O": [1.93, 2.2]}, "height_over_the_clean_face's_outermost_heavy_atom_ang": 0.9, "binding_energy_eV": {"r²SCAN": 20.59, "HSE06": 20.56, "PBEsol": 20.27}, "shifts": [{"from": "the substrate's own line", "eV": {"r²SCAN": -0.74, "HSE06": -0.74, "PBEsol": -0.7}, "initial-state_part_in_r²SCAN_eV": -0.7, "final-state_part_in_r²SCAN_eV": -0.04}, {"from": "free Hf(NMe2)4's Hf bonded to 4 N", "eV": {"r²SCAN": 0.39, "HSE06": 0.38, "PBEsol": 0.35}, "initial-state_part_in_r²SCAN_eV": 1.34, "final-state_part_in_r²SCAN_eV": -0.95}], "in_r²SCAN": {"bader_charge_without_and_with_the_hole_e": [2.4, 2.41], "species'_gain_of_bader_electrons_with_the_hole": 0.36, "moment_without_and_with_the_hole_muB": [0.07, 0.16], "correction_for_the_hole's_images_already_included_eV": 2.77}}, {"line": "N 1s", "atom": "N2", "which_is": "N in C6H17HfN3, bonded to 2 C and Hf, and to Hf of the surface", "atoms_like_it_with_itself": 1, "bond_lengths_ang": {"C": [1.48, 1.48], "Hf": [2.18], "surface Hf": [2.39]}, "height_over_the_clean_face's_outermost_heavy_atom_ang": 0.8, "binding_energy_eV": {"r²SCAN": 403.22, "HSE06": 403.32, "PBEsol": 403.36}, "shifts": [{"from": "free Hf(NMe2)4's N bonded to 2 C and Hf", "eV": {"r²SCAN": 0.26, "HSE06": 0.32, "PBEsol": 0.23}, "initial-state_part_in_r²SCAN_eV": 1.33, "final-state_part_in_r²SCAN_eV": -1.07}], "in_r²SCAN": {"bader_charge_without_and_with_the_hole_e": [-1.3, -1.22], "species'_gain_of_bader_electrons_with_the_hole": 0.21, "correction_for_the_hole's_images_already_included_eV": 2.73}}, {"line": "N 1s", "atom": "N3", "which_is": "N in C6H17HfN3, bonded to 2 C and Hf, and to Hf of the surface", "atoms_like_it_with_itself": 1, "bond_lengths_ang": {"C": [1.38, 1.47], "Hf": [2.25], "surface Hf": [2.39]}, "height_over_the_clean_face's_outermost_heavy_atom_ang": 0.6, "binding_energy_eV": {"r²SCAN": 403.59, "HSE06": 403.72, "PBEsol": 403.77}, "shifts": [{"from": "free Hf(NMe2)4's N bonded to 2 C and Hf", "eV": {"r²SCAN": 0.63, "HSE06": 0.72, "PBEsol": 0.64}, "initial-state_part_in_r²SCAN_eV": 1.81, "final-state_part_in_r²SCAN_eV": -1.18}], "in_r²SCAN": {"bader_charge_without_and_with_the_hole_e": [-1.36, -1.25], "species'_gain_of_bader_electrons_with_the_hole": 0.23, "moment_without_and_with_the_hole_muB": [0.12, 0.07], "correction_for_the_hole's_images_already_included_eV": 2.7}}, {"line": "C 1s", "atom": "C4", "which_is": "C in C6H17HfN3, bonded to 2 H, N and Hf", "atoms_like_it_with_itself": 1, "bond_lengths_ang": {"H": [1.08, 1.08], "N": [1.38], "Hf": [2.5]}, "height_over_the_clean_face's_outermost_heavy_atom_ang": 1.1, "doubt": "Its energy was slow to settle, probably as electrons drifted into a level that the hole pulls down. So every functional's value may include some or all of that transfer, and a measured line may be split, or lie higher. The atom has a moment, so its measured line is split by the hole's spin, and this is only about the mean of those parts.", "binding_energy_eV": {"r²SCAN": 289.64, "HSE06": 289.76, "PBEsol": 289.56}, "shifts": [{"from": "free Hf(NMe2)4's C bonded to 3 H and N (the mean of 8 such atoms, at 290.92 eV in r²SCAN, which lie from 290.85 to 290.98)", "eV": {"r²SCAN": -1.28, "HSE06": -1.18, "PBEsol": -1.33}, "initial-state_part_in_r²SCAN_eV": 0.7, "final-state_part_in_r²SCAN_eV": -1.98}], "in_r²SCAN": {"bader_charge_without_and_with_the_hole_e": [0.27, -0.75], "species'_gain_of_bader_electrons_with_the_hole": 0.22, "moment_without_and_with_the_hole_muB": [0.31, 0.2], "correction_for_the_hole's_images_already_included_eV": 2.71}}, {"line": "N 1s", "atom": "N5", "which_is": "N in C6H17HfN3, bonded to 2 C and Hf", "atoms_like_it_with_itself": 1, "bond_lengths_ang": {"C": [1.45, 1.45], "Hf": [2.06]}, "height_over_the_clean_face's_outermost_heavy_atom_ang": 2.8, "binding_energy_eV": {"r²SCAN": 402.69, "HSE06": 402.74, "PBEsol": 402.86}, "shifts": [{"from": "free Hf(NMe2)4's N bonded to 2 C and Hf", "eV": {"r²SCAN": -0.27, "HSE06": -0.26, "PBEsol": -0.27}, "initial-state_part_in_r²SCAN_eV": 0.62, "final-state_part_in_r²SCAN_eV": -0.89}], "in_r²SCAN": {"bader_charge_without_and_with_the_hole_e": [-1.3, -1.2], "species'_gain_of_bader_electrons_with_the_hole": 0.2, "correction_for_the_hole's_images_already_included_eV": 2.97}}, {"line": "C 1s", "atom": "C6", "which_is": "C in C6H17HfN3, bonded to 3 H and N", "atoms_like_it_with_itself": 5, "bond_lengths_ang": {"H": [1.09, 1.1, 1.1], "N": [1.45]}, "height_over_the_clean_face's_outermost_heavy_atom_ang": 4.0, "binding_energy_eV": {"r²SCAN": 290.66, "HSE06": 290.69, "PBEsol": 290.6}, "shifts": [{"from": "free Hf(NMe2)4's C bonded to 3 H and N (the mean of 8 such atoms, at 290.92 eV in r²SCAN, which lie from 290.85 to 290.98)", "eV": {"r²SCAN": -0.26, "HSE06": -0.25, "PBEsol": -0.29}, "initial-state_part_in_r²SCAN_eV": 0.6, "final-state_part_in_r²SCAN_eV": -0.86}], "in_r²SCAN": {"bader_charge_without_and_with_the_hole_e": [0.34, -0.76], "species'_gain_of_bader_electrons_with_the_hole": 0.18, "range_of_the_like_atoms'_initial-state_shifts_from_this_one_eV": [-0.16, 0.09], "correction_for_the_hole's_images_already_included_eV": 3.11}}, {"line": "Hf 4f7/2", "atom": "Hf7", "which_is": "surface Hf bonded to 6 O, and to N of the species", "atoms_like_it_with_itself": 2, "bond_lengths_ang": {"O": [2.06, 2.1, 2.11, 2.12, 2.19, 2.27], "species N": [2.39]}, "height_over_the_clean_face's_outermost_heavy_atom_ang": -1.8, "binding_energy_eV": {"r²SCAN": 21.25, "HSE06": 21.28, "PBEsol": 20.86}, "shifts": [{"from": "the substrate's own line", "eV": {"r²SCAN": -0.08, "HSE06": -0.03, "PBEsol": -0.11}, "initial-state_part_in_r²SCAN_eV": -0.01, "final-state_part_in_r²SCAN_eV": -0.07}], "in_r²SCAN": {"bader_charge_without_and_with_the_hole_e": [2.64, 2.73], "moment_without_and_with_the_hole_muB": [0.02, 0.14], "range_of_the_like_atoms'_initial-state_shifts_from_this_one_eV": [0.0, 0.09], "correction_for_the_hole's_images_already_included_eV": 2.49}}, {"line": "O 1s", "atom": "O8", "which_is": "surface O bonded to 3 Hf, and to Hf of the species", "atoms_like_it_with_itself": 1, "bond_lengths_ang": {"Hf": [2.19, 2.22, 2.29], "species Hf": [2.2]}, "height_over_the_clean_face's_outermost_heavy_atom_ang": -1.3, "binding_energy_eV": {"r²SCAN": 535.1, "HSE06": 535.12, "PBEsol": 535.22}, "shifts": [{"from": "the substrate's own line", "eV": {"r²SCAN": -0.11, "HSE06": -0.07, "PBEsol": -0.13}, "initial-state_part_in_r²SCAN_eV": -0.09, "final-state_part_in_r²SCAN_eV": -0.02}], "in_r²SCAN": {"bader_charge_without_and_with_the_hole_e": [-1.37, -0.84], "correction_for_the_hole's_images_already_included_eV": 2.54}}, {"line": "O 1s", "atom": "O9", "which_is": "surface O bonded to Hf, and to Hf of the species", "atoms_like_it_with_itself": 1, "bond_lengths_ang": {"Hf": [2.05], "species Hf": [1.93]}, "hydrogen_bonds": ["accepted from O, 1.90 Å from the H"], "height_over_the_clean_face's_outermost_heavy_atom_ang": 0.0, "binding_energy_eV": {"r²SCAN": 534.91, "HSE06": 534.88, "PBEsol": 535.05}, "shifts": [{"from": "the substrate's own line", "eV": {"r²SCAN": -0.29, "HSE06": -0.31, "PBEsol": -0.3}, "initial-state_part_in_r²SCAN_eV": -0.3, "final-state_part_in_r²SCAN_eV": 0.01}], "in_r²SCAN": {"bader_charge_without_and_with_the_hole_e": [-1.25, -0.75], "correction_for_the_hole's_images_already_included_eV": 2.63}}], "agreement_of_the_functionals": {"shifts_whose_sign_they_agree_on": 8, "shifts_whose_sign_they_disagree_on": 0, "other_shifts_within_0.1_eV_of_zero_in_one_or_more": 2, "their_mean_span": "0.06 eV, or 14% of the shifts' mean size"}, "clean_face's_top_atoms'_binding_energies_in_r²SCAN_eV": ["O bonded to H and Hf, 0.0 Å deep: 535.96", "Hf bonded to 7 O, 1.9 Å deep: 21.28", "Hf bonded to 7 O, 2.2 Å deep: 21.59", "O bonded to H and 2 Hf, 0.6 Å deep: 536.22", "O bonded to 3 Hf, 1.3 Å deep: 534.75", "O bonded to 3 Hf, 1.2 Å deep: 535.15", "Hf bonded to 6 O, 1.9 Å deep: 21.52", "O bonded to 4 Hf, 2.8 Å deep: 535.51", "O bonded to 3 Hf, 2.0 Å deep: 534.75", "O bonded to 3 Hf, 1.7 Å deep: 535.11", "O bonded to 3 Hf, 3.2 Å deep: 535.19"], "structure": {"about": "In Å, with z along the outward normal. The atoms with lines are numbered, and the rest of the species and the slab's nearest atoms follow.", "cell_ang": [[11.87, 0.0, 0.0], [-4.945, 11.033, 0.0], [0.0, 0.0, 26.0]], "atoms": ["Hf1 0.00 0.00 0.00", "N2 0.75 2.04 -0.09", "N3 1.13 -1.92 -0.29", "C4 2.18 -1.21 0.25", "N5 -0.52 -0.21 1.98", "C6 0.39 -0.17 3.11", "Hf7 0.93 -1.96 -2.67", "O8 0.53 0.12 -2.13", "O9 -1.74 0.00 -0.84", "C -1.88 -0.42 2.43", "H -1.98 -1.38 2.97", "H -2.20 0.37 3.13", "H -2.57 -0.43 1.59", "H 0.12 0.64 3.81", "H 1.42 0.00 2.78", "H 0.37 -1.11 3.68", "C -0.42 2.86 0.31", "C 1.84 2.37 0.86", "H -1.28 2.68 -0.34", "H -0.18 3.93 0.26", "H -0.72 2.61 1.34", "H 1.46 2.34 1.89", "H 2.66 1.66 0.77", "H 2.24 3.37 0.67", "C 0.72 -3.07 0.53", "H 2.74 -0.54 -0.39", "H 2.61 -1.54 1.19", "H -0.30 -3.37 0.30", "H 1.40 -3.91 0.33", "H 0.79 -2.83 1.60", "H -2.64 -1.66 -1.10", "Hf -1.61 0.51 -2.82", "O 0.97 -2.14 -4.72", "O 2.04 -3.75 -2.82", "O 2.95 -1.35 -2.64", "O -0.34 -3.54 -2.07", "H 3.74 2.03 -1.11", "O 3.22 1.30 -1.52", "Hf 1.42 2.14 -2.39", "O -1.13 -1.45 -3.46", "O 0.35 4.02 -2.09", "H -1.96 5.70 -1.13", "O -0.35 2.09 -3.61", "O -1.17 7.23 -0.88", "O -2.68 2.35 -2.60", "O 4.45 3.61 -0.85", "O -3.58 -0.03 -2.86", "O 2.40 1.12 -3.97", "O -2.49 4.95 -1.50", "O -3.16 -2.39 -1.49", "Hf -1.44 3.94 -3.12", "Hf 4.14 0.26 -3.12", "H 5.28 3.57 -0.36", "H -0.35 7.18 -0.38"]}, "run_times": ["the ground state of a slab in VASP, in PBEsol and then r²SCAN and then HSE06, with its answer to a field (152 atoms): 9,575 s on 16 vCPUs (AMD EPYC).", "a core hole of a slab in VASP, in PBEsol and then r²SCAN and then HSE06, 9 runs (152 atoms): 4,377 to 7,778 s each on 16 vCPUs (AMD EPYC, Intel Xeon)."]}